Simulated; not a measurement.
{"formula": "TiIrIn", "space_group": "C2/m", "property": "optical response and colour of a metal", "method": {"name": "r²SCAN", "program": "dft", "known_error": "In our tests on 21 metals, its reflectance near 633 nm missed the measured one by 4 percentage points in the median, but by 19 to 28 in copper, TiN and AuAl₂, and in an earlier test by 38 in VN."}, "notes": ["The spectrum is that of independent particles, without local fields or spin–orbit coupling. The free electrons' damping isn't calculated, but taken as 0.1 eV. The transitions between bands are smeared by 0.1 eV, and their lifetimes, which would smooth peaks and dips, are left out.", "A reflectance is a flat surface's at normal incidence, and the colour is that of its mirror reflection in daylight. They and ε are means over polarisations. The film is free-standing and has that mean ε, and the sunlight is AM1.5G. The sphere is far smaller than the wavelength, and a value for a range is a mean over photon energy.", "The lowest plasmon is taken as the first energy at which ε₁ rises through zero with an ε₂ under 2, or under 5 if that zero is sharp. The strongest peak of energy loss can lie far higher. Over 8 eV ε₁ often grazes zero, so the plasmon can be many eV wide, and another zero could have counted. Its energy hasn't been tested against measurement."], "structure": {"cell": {"a": 5.911, "b": 5.91, "c": 6.495, "beta": 95.44}, "sites": [["Ti", "4g", 0, 0.247, 0], ["Ir", "4i", 0.2646, 0, 0.2205], ["In", "4i", 0.2281, 0, 0.6414]], "relaxed_in": "r²SCAN", "starting_structure": "a calculated one from the Alexandria database"}, "values": {"unscreened_plasma_energy_of_free_electrons_eV": 4.43, "least_unscreened_plasma_energy_over_polarisations_eV": 3.88, "polarisation_of_plasmon_and_onset": "in the direction in which the crystal conducts best", "lowest_plasmon_eV": 13.84, "interband_onset_eV": null, "reflectance_percent": {"450 nm": 48, "550 nm": 50, "633 nm": 52, "650 nm": 52}, "permittivity_at_633_nm": {"ε1": 2.3, "ε2": 19}, "interband_ε2": {"0.5 eV": 62, "0.75 eV": 38, "1 eV": 25, "1.25 eV": 23, "1.5 eV": 20, "2 eV": 19, "3 eV": 15, "5 eV": 13}, "colour_CIELAB": {"L*": 76, "a*": 1, "b*": 2, "C*": 2}, "sunlight_absorbed_by_an_opaque_piece_percent": 44, "daylight_through_a_10_nm_film_percent": 25, "width_of_hyperbolic_range_eV": 0.0, "absorption_of_a_small_sphere_in_water_um2_per_um3": {"400 to 700 nm": 13, "700 to 1350 nm": 6.1}, "mean_interband_ε2_from_800_to_2500_nm": 31}, "ground_state": {"method": "r²SCAN", "program": "dft", "energy_above_hull_meV_per_atom": 79, "magnetic_order": "none"}, "notes_on_the_results": {"notes": ["The free electrons' plasma energy is 4.43 eV (5.1 at 23° from c, 4.2 along b and 3.9 at 28° from a). The plasmon is given for light polarised in the direction in which the crystal conducts best. That polarisation's ε₁ first rises through zero at 1.69 eV, but with an ε₂ of 20 that is too damped to count as a plasmon. The lowest zero that is sharp, or has little loss, is the plasmon at 13.84 eV.", "For light polarised in the direction in which the crystal conducts best, the ε₂ of the transitions between bands is already over 1 at 0.3 eV, the lowest energy that is looked at, so no onset is given. A clear window, in which it stays under 1 just above the plasmon, is looked for only where the plasmon lies under 5 eV.", "At 633 nm, by axis, ε is −2.7 + 20i nearly perpendicular to the ab plane, 4.7 + 19i at 7° from a and 5.0 + 20i along b. Depending on the polarisation, the reflectance runs from 49 to 56%, a contrast of 7 points.", "The absorption of a small sphere of it in water has no strong, clear peak between 0.5 and 5 eV, but rises to 43 μm² per μm³ by 5 eV. The sphere's plasmon needs ε₁ near −3.5 and a small ε₂.", "From 1.14 eV to 2.44 eV, ε₁ is negative for one polarisation and positive for another, and that is the widest of several such stretches. But to count as hyperbolic it has to be larger in size than ε₂ in both, and no such range is 0.05 eV wide. Within that stretch it comes nearest at 1.32 eV, where ε is −5.9 + 25i nearly perpendicular to the ab plane and 4.6 + 23i at 10° from a."]}, "run_times": {"this_property": ["r²SCAN single point with independent-particle optics (6 atoms, 605 k-points, 98 bands, k·p interpolation between the k-points): 2.9 min on 4 vCPUs (Intel Xeon)."]}}